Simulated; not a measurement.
{"material": "amorphous Ge₂₂Se₄₀Te₃₈", "family": "selector and phase-change alloys", "design": {"base": "Ge", "second": "Se", "second_percent": 40, "third": "Te", "third_percent": 38, "fourth": null, "fourth_percent": 0}, "nominal_atomic_percent": {"Ge": 22.0, "Se": 40.0, "Te": 38.0}, "method": "One cell of this glass, which learned potentials quenched from the melt and DFT then relaxed. One cell's values scatter about the glass's. The melts were cooled under a load, which was chosen to bring six trial glasses near their measured densities. So fast a quench leaves more disorder than a real glass has, and the composition may really crystallise or unmix. VASP then calculated the cells in r²SCAN+rVV10 at one k-point, without spin. A cell counts as relaxed if no force is over 0.15 eV/Å. A learned potential proposes how the ions follow a strain or a field, and directions in which it slides are pinned. That can leave one cell's modulus a fifth too high. The moduli are Voigt's averages, an upper bound. Neighbours are counted within 0.4 Å of the sum of their covalent radii but not across four-membered rings, and their means are over the atoms. The mean bond length averages each kind of bond's median. The formation energy is from the elements' crystals and molecules, whose runs had their own cutoff and k-meshes, with no correction. The electrons' responses are plain r²SCAN's. The spectrum is of independent electrons on a finer mesh, with the empty bands raised by HSE06's shift. Tauc's line is fitted where α is 100,000 to 400,000 per cm. The index is at 1550 nm, from that spectrum alone. The index leaves out the defects' absorption, below the Tauc gap or under 0.25 eV in r²SCAN. A nearly gapless cell's index can be a fifth from the others'.", "check_against_measurements": {"summary": "Against measurements on chalcogenide films and glasses, this method's mean error, and its root-mean-square error in a change, were: density 3% low and 4% (32 cases, and 1 with no value); Young's modulus 14% low and 20% (32 cases); index 7% high and 11% (18 cases); dielectric constant κ 4% high and 24% (8 cases, and 2 with no value); Tauc gap 22% low and 29% (27 cases). Over amorphous materials of all sorts, they were 1% high and 2% for 50 bond lengths, and 1% high and 13% for 53 coordination numbers. Between like materials the Tauc gap did no better than predicting no change. There were too few cases to judge dielectric constant κ. No formation energy or thermal conductivity was compared.", "properties": {"density": {"bar": "met", "least_change_taken_as_resolved": "10%"}, "Young's modulus": {"bar": "missed, with an error in a change of 20%, against a bar of 13% and 44% for predicting no change", "least_change_taken_as_resolved": "22%"}, "refractive index": {"bar": "missed, with an error in a change of 11%, against a bar of 3.5% and 22% for predicting no change", "least_change_taken_as_resolved": "13%"}, "mean bond length": {"bar": "missed, with an error in a change of 2.7% among films, against a bar of 2% and 22% for predicting no change", "least_change_taken_as_resolved": "4%"}, "mean coordination number": {"bar": "missed, with an error in a change of 13% (15% among films), against a bar of 10% and 69% for predicting no change", "least_change_taken_as_resolved": "17%"}}, "failed": {"Tauc gap, between like materials": "an error in a change of 29%, against a bar of 9% and 24% for predicting no change"}}, "atoms_in_the_cell": {"Ge": 22, "Se": 40, "Te": 38}, "density_g_per_cm3": 4.792, "youngs_modulus_gpa": 18.475, "mean_coordination": 2.46, "mean_bond_length_angstrom": 2.509, "formation_energy_ev_per_atom": -0.086, "bulk_modulus_gpa": 13.206, "shear_modulus_gpa": 7.292, "failures": [], "structure_from_the_learned_potential": {"cubic_cell_side_angstrom": 14.857, "positions_angstrom": {"Ge": [[10.994, 9.159, 6.561], [6.883, 0.63, 8.74], [1.171, 0.36, 10.434], [2.943, 0.642, 0.652], [13.146, 4.969, 13.886], [10.782, 11.965, 5.395], [13.334, 5.284, 2.661], [10.171, 14.315, 12.484], [12.127, 7.979, 0.335], [12.572, 14.835, 4.119], [5.724, 13.749, 12.939], [1.907, 12.842, 13.151], [8.172, 12.576, 0.116], [7.867, 2.72, 3.053], [0.144, 2.548, 4.376], [6.081, 5.253, 1.311], [14.32, 0.613, 7.351], [7.274, 12.551, 11.091], [11.296, 11.063, 13.579], [9.104, 2.232, 10.293], [3.245, 2.603, 12.983], [9.152, 14.24, 3.224]], "Se": [[9.336, 4.573, 9.908], [9.197, 1.037, 8.256], [7.127, 0.462, 2.742], [1.441, 2.186, 14.506], [14.079, 1.445, 9.556], [1.235, 1.914, 6.397], [6.238, 13.225, 9.003], [3.399, 1.122, 2.939], [6.828, 1.787, 10.855], [9.615, 8.124, 8.166], [12.604, 12.483, 3.969], [9.163, 13.69, 5.547], [10.814, 5.067, 13.318], [12.19, 0.83, 6.344], [12.311, 10.287, 0.744], [3.016, 1.835, 10.694], [5.719, 3.756, 3.099], [14.656, 0.521, 3.163], [3.768, 12.878, 11.728], [10.938, 0.831, 2.639], [9.8, 9.929, 4.661], [14.237, 3.751, 12.213], [11.722, 7.013, 2.501], [2.069, 13.602, 8.915], [0.228, 14.338, 12.392], [9.594, 13.022, 10.623], [11.709, 11.265, 7.459], [2.325, 13.207, 0.607], [8.931, 10.736, 13.65], [12.015, 13.311, 13.624], [5.839, 12.39, 0.147], [8.627, 2.869, 5.31], [8.562, 14.775, 14.163], [9.258, 12.135, 2.15], [4.877, 1.152, 14.177], [10.804, 1.68, 11.87], [0.616, 6.232, 3.018], [14.09, 7.124, 14.171], [13.276, 3.627, 0.973], [11.993, 9.696, 11.73]], "Te": [[7.378, 4.025, 14.276], [6.937, 9.936, 10.53], [4.476, 5.087, 12.873], [1.855, 3.96, 2.987], [7.972, 10.099, 7.975], [5.279, 1.428, 6.833], [13.558, 5.538, 10.349], [3.66, 5.868, 0.605], [14.034, 10.943, 10.875], [7.64, 7.259, 2.062], [2.633, 11.168, 6.329], [3.661, 4.749, 5.652], [0.533, 10.859, 2.781], [4.352, 4.939, 9.74], [2.889, 13.761, 4.357], [1.646, 7.745, 8.027], [13.759, 8.199, 8.411], [4.891, 7.657, 9.37], [0.82, 10.433, 13.113], [5.937, 4.526, 7.543], [1.489, 5.02, 7.302], [5.873, 10.738, 3.657], [12.75, 3.814, 4.724], [7.486, 6.9, 4.802], [5.002, 9.741, 6.071], [12.784, 7.433, 5.902], [9.47, 3.647, 1.2], [10.048, 7.486, 13.683], [6.471, 7.397, 13.182], [4.836, 8.768, 2.061], [2.965, 8.744, 11.074], [9.6, 5.225, 5.335], [2.2, 9.492, 1.063], [0.809, 9.462, 5.099], [4.804, 9.554, 13.034], [14.826, 12.95, 7.6], [11.629, 4.41, 8.766], [5.237, 13.673, 5.707]]}}, "structure_relaxed_by_dft": {"cubic_cell_side_angstrom": 14.931, "positions_angstrom": {"Ge": [[10.789, 9.285, 6.718], [6.87, 0.724, 8.72], [1.121, 0.212, 10.48], [3.042, 0.506, 0.608], [13.281, 4.943, 13.895], [10.75, 12.097, 5.519], [13.563, 5.298, 2.623], [10.159, 14.382, 12.564], [12.28, 7.984, 0.311], [12.68, 14.866, 4.208], [5.638, 13.673, 13.031], [1.836, 12.867, 13.27], [8.222, 12.649, 0.149], [8.038, 2.814, 3.15], [0.215, 2.503, 4.454], [6.134, 5.188, 1.36], [14.431, 0.523, 7.365], [7.162, 12.778, 11.048], [11.287, 11.087, 13.608], [9.109, 2.219, 10.388], [3.327, 2.542, 12.876], [9.273, 14.374, 3.22]], "Se": [[9.357, 4.546, 9.929], [9.226, 1.015, 8.355], [7.302, 0.579, 2.671], [1.622, 2.113, 14.551], [14.065, 1.198, 9.61], [1.25, 1.915, 6.518], [6.107, 13.41, 8.98], [3.45, 1.029, 2.895], [6.808, 1.767, 10.903], [9.292, 8.27, 8.248], [12.665, 12.497, 4.16], [9.205, 13.896, 5.567], [10.968, 5.057, 13.26], [12.282, 0.807, 6.407], [12.323, 10.314, 0.702], [2.935, 1.742, 10.619], [5.843, 3.767, 3.227], [14.778, 0.443, 3.276], [3.732, 12.793, 11.845], [11.112, 0.839, 2.683], [9.675, 10.107, 4.769], [14.374, 3.676, 12.235], [11.965, 7.067, 2.503], [2.004, 13.462, 9.011], [0.241, 14.449, 12.549], [9.531, 13.074, 10.723], [11.515, 11.38, 7.643], [2.375, 13.152, 0.637], [8.896, 10.813, 13.725], [12.004, 13.344, 13.663], [5.848, 12.509, 0.239], [8.827, 2.996, 5.39], [8.531, 14.846, 14.213], [9.375, 12.251, 2.155], [4.987, 0.955, 14.077], [10.822, 1.669, 11.965], [0.811, 6.115, 3.03], [14.226, 7.101, 14.189], [13.42, 3.629, 0.935], [12.033, 9.804, 11.72]], "Te": [[7.5, 3.937, 14.448], [6.628, 10.193, 10.72], [4.681, 5.116, 12.935], [1.913, 3.761, 2.936], [7.829, 10.403, 8.193], [5.459, 1.603, 6.706], [13.63, 5.328, 10.298], [3.662, 5.565, 0.57], [13.98, 11.221, 10.895], [7.47, 7.356, 2.048], [3.103, 11.161, 6.397], [3.667, 5.187, 5.789], [0.671, 10.928, 3.061], [4.713, 4.954, 9.766], [3.034, 13.76, 4.414], [1.43, 7.922, 8.369], [13.554, 8.03, 8.537], [4.694, 7.742, 9.43], [0.632, 10.55, 13.141], [6.084, 4.929, 7.433], [1.63, 5.191, 7.539], [5.568, 10.906, 2.991], [12.94, 3.857, 4.71], [7.607, 6.958, 4.79], [5.586, 10.144, 5.646], [12.716, 7.753, 5.912], [9.578, 3.853, 1.328], [10.202, 7.435, 13.782], [6.472, 7.406, 13.298], [4.465, 8.637, 1.906], [2.876, 8.707, 11.273], [9.815, 5.339, 5.216], [1.864, 9.438, 1.079], [1.151, 9.474, 5.338], [4.753, 9.565, 13.203], [0.025, 12.928, 7.492], [11.613, 4.253, 8.762], [5.484, 13.932, 5.609]]}}, "run_times": ["melt and quench on a learned NEP in LAMMPS, and an anneal on PET-MAD-S 1.6, 6 runs (100 atoms): 966 to 1,017 s each on 4 vCPUs (AMD EPYC).", "r²SCAN+rVV10 relaxation in VASP, 6 runs (100 atoms): 871 to 1,940 s each on 16 vCPUs (AMD EPYC, Intel Xeon).", "r²SCAN response to a field in VASP, 3 runs (100 atoms): 2,107 to 3,896 s each on 16 vCPUs (AMD EPYC).", "r²SCAN+rVV10 force constants in VASP, 3 runs (100 atoms): 523 to 1,070 s each on 16 vCPUs (AMD EPYC).", "r²SCAN+rVV10 elastic constants in VASP, 6 runs (100 atoms): 770 to 1,974 s each on 16 vCPUs (AMD EPYC, Intel Xeon).", "HSE06 levels in VASP, 4 runs (100 atoms): 160 to 457 s each on 16 vCPUs (AMD EPYC, Intel Xeon).", "r²SCAN optical spectrum in VASP, 4 runs (100 atoms): 607 to 974 s each on 16 vCPUs (AMD EPYC, Intel Xeon).", "r²SCAN response to a field in VASP, with no result: 5,461 s on 16 vCPUs (AMD EPYC)."]}